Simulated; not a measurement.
{"material": "AlN with Ca on 16.7% of the cation sites and Zr on 16.7% of the cation sites, stress-free", "wanted": "its permittivity, stiffness and piezoelectric constants", "series": ["AlN with 8 X on cation sites and 8 Zr on cation sites, in a cell of 48 formula units, stress-free: the element X changes", "AlN with 8 Ca on cation sites and 8 X on cation sites, in a cell of 48 formula units, stress-free: the element X changes", "AlN with n Ca on cation sites and n Zr on cation sites, in a cell of 48 formula units, stress-free: the number n changes"], "method": "Plane-wave PAW DFT in our DFT code, at 0 K, in a neutral periodic cell of 48 formula units, Al32Ca8Zr8N48, with a smooth cutoff centred at 570 eV (510 in HSE06). Structures were searched with the learned potential PET-MAD, and relaxed on the forces of r²SCAN+rVV10. The cations are in one fixed quasi-random arrangement. The cell's a and c are relaxed, and it keeps its hexagonal shape. Values in r²SCAN, PBEsol, LDA and HSE06 are each relaxed again in that functional, on its own lattice. Gaps are between the last filled and the first empty level on four k-points that include Γ, after a search for lower electronic states. Optical permittivities and Born charges are by perturbation theory, on k-points that our DFT code refines. The ions' harmonic response, the stiffness and the Berry phases are by finite differences on the k-point (¼, ¼, ¼), and in HSE06 on those four points.", "definitions": "Permittivities are relative and at fixed strain, stiffnesses are at fixed field, and piezoelectric constants are the proper ones. All are those of one domain, with no part from moving walls, hopping defects or a change of phase. Axis 3 is c, from a cation to the anion that it bonds along c, and the tensors are averaged about it. d33f = e33/C33 and e31f = e31 − e33·C13/C33 are a clamped film's, kt² = e33²/(e33² + ε₀·ε33·C33), and the sound speed is the longitudinal one at open circuit. The effective polar frequency is that at which one vibration with all the Born charges' strength would give the ions' part of the permittivity. The shifts are means along axis 3, for a field or a strain along it, and linearity is tested only there. Coordinations are Hoppe's effective ones.", "known_errors": ["Mean errors of r²SCAN+rVV10 against measurements at room temperature, with marks that were set beforehand: undoped wurtzites' stiffness, 5% on 15 values (mark 10%); undoped wurtzites' piezoelectric constants, 17% on 6 values (mark 20%); undoped wurtzites' static permittivity, 8% on 5 values (mark 15%); AlScN's stiffness, 5% on 14 values (mark 10%) and 8% on 6 changes with doping (mark 50%); AlScN's piezoelectric constants e, 10% on 11 values (mark 20%) and 22% on 2 changes with doping (mark 50%); AlScN's piezoelectric constants d, 13% on 7 values (mark 30%); d33 in wurtzite alloys other than AlScN, 57% on 4 values (mark 30%), which misses; their gain in d33, 37% on 6 changes with doping (mark 50%); AlN alloys' coupling, 36% on 7 values (mark 30%) and 65% on 2 changes with doping (mark 50%), which misses; AlN alloys' sound speed, 6% on 5 values (mark 7%) and 20% on 3 changes with doping (mark 50%); AlN alloys' static permittivity, 19% on 8 values (mark 20%); wurtzites' optical permittivity, 12% on 11 values (mark 10%) and 37% on 5 changes with doping (mark 50%), which misses.", "For AlN and its alloys alone, the sizes were off by these amounts: static permittivity −35 to +15% (9 values); constants e −13 to +24% (14 values); constants d −22 to +28% (9 values); coupling −4 to +94% (7 values); stiffness −16 to +14% (19 values); optical permittivity −6 to −3% (3 values).", "Most alloys' measured values are films' or resonators', and laboratories differ by up to about half, so that error may not all be the method's. Strained films, GaN's piezoelectric constants and hosts other than AlN, GaN and ZnO weren't checked against measurements.", "Against denser k-meshes, in three alloys, the semilocal permittivities, stiffnesses and e33 moved by 0.2% at most, and the shears' e by under 2%.", "In 8 polar cells VASP, along our DFT code's patterns of shifts, differed on average by 12.6% in the ions' part of ε33, 1.2% in e33 and 0.3% in C33.", "In 12 nitride alloys, the standard deviation between two or three quasi-random arrangements was 0 to 8% in e33, 1 to 12% in d33f and 0 to 5% in ε33."], "phases": {"wurtzite": {"static_permittivity_33": {"r²SCAN+rVV10": 13.37, "r²SCAN": 13.72, "PBEsol": 14.15, "LDA": 13.76, "HSE06": 14.18}, "static_permittivity_11": {"r²SCAN+rVV10": 10.23, "r²SCAN": 10.25, "PBEsol": 10.85, "LDA": 10.67, "HSE06": 10.0}, "optical_permittivity_33": {"r²SCAN+rVV10": 5.26, "r²SCAN": 5.23, "PBEsol": 5.81, "LDA": 5.75, "HSE06": 4.99}, "optical_permittivity_11": {"r²SCAN+rVV10": 5.11, "r²SCAN": 5.08, "PBEsol": 5.6, "LDA": 5.56, "HSE06": 4.85}, "e33_C_per_m2": {"r²SCAN+rVV10": 1.8, "r²SCAN": 1.67, "PBEsol": 1.93, "LDA": 2.08, "HSE06": 1.62}, "e31_C_per_m2": {"r²SCAN+rVV10": -0.75, "r²SCAN": -0.75, "PBEsol": -0.75, "LDA": -0.78, "HSE06": -0.81}, "e15_C_per_m2": {"r²SCAN+rVV10": -0.33, "r²SCAN": -0.32, "PBEsol": -0.34, "LDA": -0.36, "HSE06": -0.31}, "d33_pm_per_V": {"r²SCAN+rVV10": 14.6, "r²SCAN": 13.5, "PBEsol": 17.9, "LDA": 19.3, "HSE06": 13.7}, "d31_pm_per_V": {"r²SCAN+rVV10": -6.1, "r²SCAN": -5.7, "PBEsol": -7.3, "LDA": -7.8, "HSE06": -5.9}, "d15_pm_per_V": {"r²SCAN+rVV10": -4.2, "r²SCAN": -3.9, "PBEsol": -4.5, "LDA": -4.6, "HSE06": -3.8}, "d33f_pm_per_V": {"r²SCAN+rVV10": 8.17, "r²SCAN": 7.58, "PBEsol": 9.6, "LDA": 10.04, "HSE06": 7.51}, "e31f_C_per_m2": {"r²SCAN+rVV10": -1.7, "r²SCAN": -1.6, "PBEsol": -1.85, "LDA": -2.01, "HSE06": -1.66}, "thickness_coupling_kt2_percent": {"r²SCAN+rVV10": 11.0, "r²SCAN": 9.4, "PBEsol": 12.9, "LDA": 14.6, "HSE06": 8.8}, "C33_GPa": {"r²SCAN+rVV10": 220, "r²SCAN": 220, "PBEsol": 201, "LDA": 207, "HSE06": 216}, "C11_GPa": {"r²SCAN+rVV10": 267, "r²SCAN": 266, "PBEsol": 253, "LDA": 265, "HSE06": 268}, "C12_GPa": {"r²SCAN+rVV10": 132, "r²SCAN": 129, "PBEsol": 129, "LDA": 138, "HSE06": 130}, "C13_GPa": {"r²SCAN+rVV10": 116, "r²SCAN": 113, "PBEsol": 114, "LDA": 123, "HSE06": 113}, "C44_GPa": {"r²SCAN+rVV10": 80, "r²SCAN": 80, "PBEsol": 75, "LDA": 78, "HSE06": 82}, "sound_speed_along_c_km_per_s": {"r²SCAN+rVV10": 8.2, "r²SCAN": 8.15, "PBEsol": 7.92, "LDA": 8.02, "HSE06": 8.04}, "gap_eV": {"r²SCAN+rVV10": 1.91, "r²SCAN": 1.93, "PBEsol": 1.58, "LDA": 1.53, "HSE06": 2.75}, "lattice_constants_A": {"r²SCAN+rVV10": [3.306, 5.147], "r²SCAN": [3.31, 5.161], "PBEsol": [3.31, 5.137], "LDA": [3.285, 5.086], "HSE06": [3.307, 5.146]}, "what_explains_them_in_r²SCAN+rVV10": {"c_over_a": 1.557, "mean_u": 0.3902, "least_and_most_buckling_of_a_column_A": [0.2, 0.75], "volume_per_cation_site_A3": 24.35, "density_g_per_cm3": 3.674, "by_element": {"Al": {"coordination": 3.9, "bond_A": 1.911, "bader_charge_e": 2.48, "born_charge_11_33_e": [2.64, 2.74], "shift_against_N_pm_per_MV_per_cm": 0.31, "shift_against_N_pm_per_percent_of_strain": 0.75}, "Ca": {"coordination": 4.0, "bond_A": 2.281, "bader_charge_e": 1.43, "born_charge_11_33_e": [2.18, 2.25], "shift_against_N_pm_per_MV_per_cm": 0.49, "shift_against_N_pm_per_percent_of_strain": 2.33}, "Zr": {"coordination": 4.0, "bond_A": 2.067, "bader_charge_e": 2.27, "born_charge_11_33_e": [3.78, 4.03], "shift_against_N_pm_per_MV_per_cm": 0.48, "shift_against_N_pm_per_percent_of_strain": 1.97}, "N": {"coordination": 3.5, "bond_A": 1.948, "bader_charge_e": -2.27, "born_charge_11_33_e": [-2.75, -2.87]}}, "largest_shear_stress_that_the_held_shape_leaves_GPa": 1.4, "effective_polar_frequency_11_33_per_cm": [555, 459], "ions'_part_of_the_permittivity_33": {"linear": 8.11, "between fields of ±1 MV/cm": 8.13}, "with_the_ions_clamped": {"e33_C_per_m2": -0.53, "C33_GPa": 365}, "ions'_part_of_e33_C_per_m2": {"linear": 2.33, "between strains of ±0.5%": 2.32}}}}, "changes": {"from": "AlN, stress-free", "the wurtzite phase's static permittivity along c": {"r²SCAN+rVV10": 4.22, "r²SCAN": 4.55, "PBEsol": 4.36, "LDA": 4.23, "HSE06": 5.03, "methods_agree_on_the_sign": "yes"}, "the wurtzite phase's e33, in C/m²": {"r²SCAN+rVV10": 0.29, "r²SCAN": 0.21, "PBEsol": 0.34, "LDA": 0.44, "HSE06": 0.09, "methods_agree_on_the_sign": "yes"}, "the wurtzite phase's d33 with its plane clamped, in pm/V": {"r²SCAN+rVV10": 4.25, "r²SCAN": 3.77, "PBEsol": 5.12, "LDA": 5.61, "HSE06": 3.49, "methods_agree_on_the_sign": "yes"}, "the wurtzite phase's thickness coupling kt², in %": {"r²SCAN+rVV10": 4.2, "r²SCAN": 3.0, "PBEsol": 5.3, "LDA": 6.7, "HSE06": 1.7, "methods_agree_on_the_sign": "yes"}, "the wurtzite phase's C33, in GPa": {"r²SCAN+rVV10": -164, "r²SCAN": -164, "PBEsol": -153, "LDA": -164, "HSE06": -165, "methods_agree_on_the_sign": "yes"}}, "r²SCAN+rVV10_structure_of_the_wurtzite_phase": {"cell_A": [[9.917, 0.0, 0.0], [0.0, 11.451, 0.0], [0.0, 0.0, 10.293]], "fractional_positions": {"Al": "0.9981 0.0125 0.9971; 0.1666 0.2415 0.0025; 0.0013 0.1559 0.2485; 0.9934 0.0090 0.5038; 0.1513 0.2581 0.5033; 0.9952 0.1718 0.7491; 0.1585 0.4136 0.7443; 0.9872 0.6737 0.2646; 0.1591 0.9308 0.2587; 0.9887 0.4979 0.5174; 0.9875 0.6699 0.7425; 0.1573 0.9199 0.7498; 0.3287 0.1654 0.2620; 0.5084 0.4058 0.2608; 0.5115 0.2496 0.4975; 0.3360 0.4961 0.0175; 0.5053 0.7383 0.9977; 0.5141 0.9238 0.2645; 0.5204 0.7522 0.5040; 0.5125 0.9015 0.7442; 0.8342 0.2440 0.9906; 0.6717 0.1567 0.2609; 0.6763 0.9972 0.5041; 0.8338 0.2443 0.5059; 0.6725 0.1645 0.7390; 0.8300 0.4110 0.7454; 0.6574 0.4934 0.9977; 0.8365 0.9243 0.2633; 0.6785 0.4997 0.5082; 0.8283 0.7562 0.5115; 0.6741 0.6639 0.7474; 0.8421 0.9280 0.7450", "Ca": "0.1607 0.4053 0.2387; 0.3443 0.9914 0.9941; 0.3432 0.0029 0.4905; 0.3278 0.1586 0.7304; 0.5068 0.4156 0.7452; 0.3386 0.6845 0.7587; 0.6686 0.0024 0.9904; 0.8155 0.7657 0.9822", "Zr": "0.9931 0.4976 0.9802; 0.1485 0.7588 0.0081; 0.1561 0.7565 0.4973; 0.5021 0.2521 0.0064; 0.3403 0.6738 0.2366; 0.3293 0.4907 0.4933; 0.8328 0.4067 0.2503; 0.6757 0.6670 0.2489", "N": "0.9965 0.9991 0.1903; 0.1638 0.2168 0.1843; 0.9943 0.1690 0.4367; 0.1403 0.4212 0.4563; 0.0046 0.0123 0.6863; 0.1349 0.2633 0.6850; 0.0015 0.1758 0.9386; 0.1768 0.4120 0.9574; 0.9763 0.5237 0.1828; 0.1486 0.7585 0.2173; 0.9800 0.6579 0.4506; 0.1365 0.9219 0.4373; 0.9938 0.5008 0.7093; 0.1333 0.7613 0.6918; 0.0018 0.6639 0.9241; 0.1440 0.9197 0.9371; 0.3388 0.9963 0.2350; 0.5061 0.2429 0.2143; 0.3268 0.2081 0.4429; 0.5248 0.4150 0.4461; 0.3347 0.9559 0.7100; 0.5240 0.2349 0.6723; 0.3299 0.1835 0.9495; 0.4921 0.4248 0.9685; 0.3586 0.4974 0.2106; 0.5134 0.7654 0.1872; 0.3478 0.6762 0.4453; 0.5361 0.9020 0.4411; 0.3066 0.4955 0.6839; 0.5344 0.7480 0.6780; 0.3291 0.6623 0.9997; 0.5143 0.8770 0.9221; 0.6735 0.0005 0.2150; 0.8353 0.2347 0.1828; 0.6760 0.1639 0.4431; 0.8351 0.4117 0.4519; 0.6741 0.9998 0.6911; 0.8347 0.2500 0.6898; 0.6742 0.1883 0.9223; 0.8158 0.4079 0.9398; 0.6609 0.4878 0.1887; 0.8411 0.7636 0.2123; 0.6764 0.6611 0.4470; 0.8395 0.9181 0.4521; 0.6983 0.5113 0.6844; 0.8323 0.7561 0.6987; 0.6429 0.6420 0.9349; 0.8597 0.9412 0.9198"}}, "run_times": ["one phase's search with PET-MAD, and its r²SCAN+rVV10 relaxations in our DFT code, 2 runs (96 atoms): 194 to 240 s each on 8 vCPUs (AMD EPYC).", "r²SCAN+rVV10 relaxations and responses to fields and strains, for 1 phase, in our DFT code (96 atoms): 941 s on 16 vCPUs (AMD EPYC).", "the phases relaxed again in r²SCAN, in our DFT code, with steps from PET-MAD (96 atoms): 53 s on 8 vCPUs (AMD EPYC).", "r²SCAN relaxations and responses to fields and strains, for 1 phase, in our DFT code (96 atoms): 607 s on 16 vCPUs (AMD EPYC).", "the phases relaxed again in PBEsol, in our DFT code, with steps from PET-MAD (96 atoms): 82 s on 8 vCPUs (AMD EPYC).", "PBEsol relaxations and responses to fields and strains, for 1 phase, in our DFT code (96 atoms): 506 s on 16 vCPUs (AMD EPYC).", "the phases relaxed again in LDA, in our DFT code, with steps from PET-MAD (96 atoms): 85 s on 8 vCPUs (AMD EPYC).", "LDA relaxations and responses to fields and strains, for 1 phase, in our DFT code (96 atoms): 440 s on 16 vCPUs (AMD EPYC).", "HSE06 relaxations and responses to fields and strains, for 1 phase, in our DFT code (96 atoms): 157 s on one H200."]}